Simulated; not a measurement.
{"material": "amorphous Ge₄₇In₁₉Se₃₄", "nominal_atomic_percent": {"Ge": 47.0, "In": 19.0, "Se": 34.0}, "how_its_cells_were_made": "A learned potential (a NEP) cooled 6 melts of about 100 atoms (starting temperature 1200 K) at 0.7 K/ps, under 0.3 GPa, and another, PET-MAD, annealed them. VASP, in r²SCAN+rVV10 without spin, then relaxed each glass's atoms and volume at 0 K. The melts were cooled under a load, which was chosen to bring six trial glasses near their measured densities. So fast a quench leaves more disorder than a real glass has, and the composition may really crystallise or unmix.", "cell": "Number 1 of 6. One cell's values scatter about the glass's.", "atoms_in_the_cell": {"Ge": 46, "In": 18, "Se": 33}, "structure": {"method": "A learned potential's quench, last relaxed in r²SCAN+rVV10 by our DFT code.", "cubic_cell_side_angstrom": 13.554, "positions_angstrom": {"Ge": [[2.56, 4.85, 4.1], [3.1, 9.25, 6.81], [11.6, 1.16, 7.29], [4.64, 12.3, 9.93], [10.14, 10.75, 5.32], [1.35, 11.86, 1.43], [7.76, 13.21, 7.69], [7.9, 9.96, 0.88], [12.06, 4.58, 6.77], [11.45, 12.67, 8.61], [10.02, 6.09, 2.97], [8.68, 10.53, 10.57], [12.22, 9.5, 2.35], [6.58, 0.9, 12.83], [5.39, 12.59, 7.58], [8.55, 8.99, 5.02], [8.75, 6.32, 9.94], [11.89, 10.8, 7.04], [10.9, 11.41, 3.11], [0.19, 9.76, 0.43], [1.46, 5.58, 13.02], [8.77, 12.69, 5.52], [5.49, 11.04, 3.92], [1.49, 7.65, 0.86], [7.05, 9.34, 3.15], [9.79, 3.05, 4.09], [8.91, 12.17, 1.77], [4.56, 0.73, 5.94], [2.23, 11.6, 10.36], [11.22, 8.74, 8.17], [2.42, 3.54, 0.5], [5.24, 10.53, 6.33], [6.28, 7.03, 6.89], [8.81, 8.7, 8.95], [6.26, 10.75, 11.07], [8.83, 0.57, 11.57], [9.99, 12.61, 13.11], [10.5, 0.81, 5.07], [12.35, 9.97, 11.84], [9.21, 12.66, 9.57], [7.21, 12.85, 3.64], [11.81, 7.05, 6.44], [9.94, 10.17, 12.63], [3.29, 10.54, 2.63], [7.26, 9.24, 7.04], [9.62, 6.86, 5.3]], "In": [[4.47, 1.06, 2.02], [6.42, 5.09, 10.48], [12.58, 2.16, 12.94], [4.9, 8.55, 10.67], [8.87, 4.03, 13.54], [7.43, 7.45, 0.15], [0.43, 12.09, 5.82], [5.73, 2.98, 8.8], [10.19, 3.06, 8.58], [0.27, 4.16, 9.77], [12.15, 4.65, 1.98], [11.27, 5.43, 9.87], [2.8, 1.46, 12.43], [13.13, 12.29, 10.64], [5.57, 7.18, 3.18], [1.41, 7.68, 8.67], [1.33, 2.51, 4.96], [13.17, 8.29, 4.48]], "Se": [[4.79, 6.65, 8.76], [2.21, 5.62, 10.78], [3.87, 2.74, 6.97], [4.01, 4.14, 2.2], [2.36, 9.25, 11.01], [9.5, 6.44, 12.38], [10.24, 2.46, 1.65], [5.94, 11.11, 13.43], [10.31, 8.18, 1.72], [0.59, 2.42, 1.6], [0.71, 6.33, 2.84], [2.84, 0.04, 4.4], [12.33, 13.27, 3.75], [7.87, 2.06, 7.47], [7.76, 5.54, 2.17], [12.35, 13.07, 13.23], [6.48, 3.38, 12.85], [8.13, 5.47, 6.64], [0.42, 0.99, 7.01], [2.73, 12.47, 13.04], [12.43, 8.05, 10.22], [3.74, 8.35, 1.44], [2.17, 11.36, 7.78], [0.66, 1.73, 10.79], [5.29, 6.57, 12.41], [4.48, 6.42, 5.37], [12.64, 5.11, 12.9], [4.98, 1.03, 10.8], [0.9, 4.55, 7.25], [1.88, 9.81, 4.66], [6.25, 1.47, 4.28], [10.25, 2.54, 11.54], [12.26, 3.65, 4.5]]}}, "density": {"method": "The volume that VASP's r²SCAN+rVV10 gave after the learned potential's quench.", "known_error": "It was about 4% under the measured density in 32 chalcogenide glasses and films.", "g_per_cm3": 5.34}, "thermal_conductivity": {"method": "Calculated by the harmonic theory of Allen and Feldman, in r²SCAN+rVV10 without spin, by our plane-wave PAW DFT code. That relaxed the cell's atoms again at its volume, to 0.003 eV/Å, and found its force constants by perturbation theory, at 300 eV and Γ. They were interpolated to 4×4×4 wavevectors, with the long-ranged forces of the Born charges. A mode's diffusivity sums its couplings to the others by the heat flux, and we gave that sum's delta function a Gaussian's standard deviation of 0.44 meV, which is four spacings of the lower half of the modes. The modes have Bose–Einstein statistics, and the structure is frozen at every temperature. Anharmonicity, the long free paths of sound waves, any electrons' heat and a film's interfaces are left out.", "known_error": "It usually reads low, and it failed its check on changes. For about 35 chalcogenide glasses and films at room temperature, it gave a median of about 0.75 of the measured value, and 0.6 to 1.15 for eight in ten. Most bulk selenides read about 0.7, as did Ge₂Sb₂Te₅, the best-measured film, while one laboratory's films and two Te-rich glasses mostly read high. It followed the changes among bulk Ge–Ga–Se glasses, but among like tellurides it did worse than assuming none. Other temperatures are unchecked, and many such glasses soften or crystallise below 600 K.", "cautions": ["Some of these results are doubtful; see the notes after them."], "at_300_k_w_per_m_k": 0.241, "along_x_y_and_z_at_300_k_w_per_m_k": [0.229, 0.23, 0.265], "by_temperature_w_per_m_k": {"100 K": 0.211, "150 K": 0.228, "200 K": 0.236, "250 K": 0.239, "300 K": 0.241, "400 K": 0.243, "500 K": 0.244, "600 K": 0.245}, "notes_on_the_results": {"cautions": ["In this cell, some interpolated modes away from Γ are imaginary, and are left out."]}}, "dielectric_response": {"method": "Perturbation theory in r²SCAN+rVV10 by our DFT code, on one shifted k-point, with the ions' part from the harmonic modes at Γ. One soft mode can dominate that part in a cell.", "known_error": "These weren't checked against measurements, and defect levels in a quenched cell's gap can inflate them. In 99 chalcogenide cells the electronic constant was a median 6% above that of a method in VASP, and the static one 9%. In this cell, the program warned that the k-points may be too few for this response.", "electronic_dielectric_constant": 20.8, "static_dielectric_constant": 33.8, "mean_born_charges_e": {"Ge": 0.64, "In": 2.89, "Se": -2.47}}, "run_times": ["r²SCAN+rVV10 relaxation, perturbation theory with a field and Allen–Feldman sums in our DFT code (97 atoms): 823 s on 16 vCPUs (AMD EPYC)."]}